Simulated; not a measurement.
{"formula": "Ca2InSn", "space_group": "Fm-3m", "property": "relaxed structure and formation energy", "method": {"name": "r²SCAN", "program": "dft", "known_error": "On alloys and other crystals with few anions or none in our tests, it missed measured formation enthalpies by 0.05 eV per atom and volumes by 1.5% on average. Its competing phases and elements may have used any of our builds. Put on one zero, their energies agreed within 0.13 meV per atom in nine of ten, but about one magnetic run in fifty ended in another state."}, "notes": ["A learned potential took the relaxation's first steps, and DFT finished it. No distortion of lower symmetry was looked for, except any that an order of spins or orbitals brings, so the crystal may be unstable against one.", "The values with spin–orbit coupling rest on a further run, with no atom moved. All the others leave it out.", "The hull is built from a list of measured and predicted phases of these elements, in the same method. Most of those were relaxed by a learned potential and then loosely by DFT, which in a few left the potential's cell as it was.", "The states at the Fermi level are averaged over about 0.1 eV.", "The formation energy is relative to fcc Ca, tetragonal In and grey Sn.", "r²SCAN puts grey tin, the reference for Sn, about 0.1 eV per atom too far below white tin, the metal (against the real difference in Mehl et al., arXiv:2010.07168). So a metal's formation energy can be about 0.1 eV too high for each Sn atom, as our fit to measured intermetallics also finds, with a wide scatter. That changes its energy above the hull only where elemental Sn is a competing phase."], "caution": "Some of these results are doubtful; see the notes after them.", "values": {"formation_energy_eV_per_atom": -0.618, "energy_above_hull_meV_per_atom": 80, "cohesive_energy_eV_per_atom": 3.07, "band_gap_eV": 0.0, "states_at_fermi_level_per_eV_per_atom": 0.53, "unenhanced_sommerfeld_coefficient_mJ_per_K2_per_mol_of_atoms": 1.24, "density_g_per_cm3": 4.59, "volume_Å3_per_atom": 28.36, "magnetic_order": "none", "formation_energy_with_spin_orbit_eV_per_atom": -0.62, "band_gap_with_spin_orbit_eV": 0.0, "states_at_fermi_level_with_spin_orbit_per_eV_per_atom": 0.52, "dimensions_of_bonding": 3, "is_polar": false, "nearest_neighbours_Å": {"Ca–In": 3.33, "Ca–Sn": 3.33}, "neighbours": {"Ca": "4 In at 3.33 Å, 4 Sn at 3.33 Å and 6 Ca at 3.84 Å", "In": "8 Ca at 3.33 Å [cube]", "Sn": "8 Ca at 3.33 Å [cube]"}, "shortest_distances_of_other_pairs_Å": {"In–Sn": 3.84}, "lowest_mixture_of_other_formulas": [{"formula": "CaIn2", "space_group": "P6_3/mmc", "share_of_atoms": 0.375, "formation_energy_eV_per_atom": -0.594, "structure_is_from": "the Materials Project"}, {"formula": "Ca2Sn", "space_group": "Pnma", "share_of_atoms": 0.375, "formation_energy_eV_per_atom": -0.766, "structure_is_from": "the Materials Project"}, {"formula": "CaSn", "space_group": "Cmcm", "share_of_atoms": 0.25, "formation_energy_eV_per_atom": -0.75, "structure_is_from": "the Materials Project"}], "energy_above_that_mixture_meV_per_atom": 80}, "structure": {"cell": {"a": 7.684}, "sites": [["Ca", "8c", 0.25, 0.25, 0.25], ["In", "4a", 0, 0, 0], ["Sn", "4b", 0.5, 0.5, 0.5]], "relaxed_in": "r²SCAN", "before_relaxation": {"source": "a calculated one from the Alexandria database", "space_group": "Fm-3m", "cell": {"a": 7.714}, "sites": [["Ca", "8c", 0.25, 0.25, 0.25], ["In", "4a", 0, 0, 0], ["Sn", "4b", 0.5, 0.5, 0.5]]}}, "notes_on_the_results": {"notes": ["Another structure of this formula, one from Alexandria in space group P2_1/m, lies 62 meV per atom below the crystal. That structure has a formation energy of −0.680 eV per atom and 30.7 Å³ per atom, and is listed with 8 atoms in its primitive cell. On its own mesh of k-points, that structure's gap is zero in r²SCAN.", "No lower state came from starting with parallel or opposed spins."]}, "run_times": {"relaxation_and_ground_state": ["The learned potential PET-MAD, first guess at the structure, which DFT may not use (4 atoms): 12 s on 4 vCPUs (AMD EPYC).", "r²SCAN single point, 8 runs: from 7 s (4 atoms, 7×7×7 k-mesh, light settings) to 20 s (8 atoms, 256 k-points, spin-polarised, light settings) on 4 vCPUs (Intel Xeon), summing to 95 s.", "r²SCAN relaxation, 2 runs (4 atoms, 4 steps): 13 s (7×7×7 k-mesh) and 19 s (12×12×12 k-mesh) on 4 vCPUs (Intel Xeon).", "r²SCAN single point with band energies (4 atoms, 7×7×7 k-mesh, bands at 72 k-points): 14 s on 4 vCPUs (Intel Xeon).", "r²SCAN single point with density of states (4 atoms, 11×11×11 k-mesh): 13 s on 4 vCPUs (Intel Xeon).", "r²SCAN+SOC single point with density of states (4 atoms, 11×11×11 k-mesh): 10 s on 16 vCPUs (Intel Xeon).", "Together these used 14 vCPU-minutes."]}}